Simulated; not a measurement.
{"formula": "Sr2Pd2Pt2P3", "space_group": "I-4m2", "property": "relaxed structure and formation energy", "method": {"name": "r²SCAN", "program": "our DFT code", "known_error": "On compounds other than oxides and halides in our tests, it missed measured formation enthalpies by 0.06 eV per atom and volumes by 1.6% on average. Its competing phases and elements may have used one too. Put on one zero, their energies agreed within 0.13 meV per atom in nine of ten, but about one magnetic run in fifty ended in another state."}, "notes": ["A learned potential took the relaxation's first steps, and DFT finished it. No distortion of lower symmetry was looked for, except any that an order of spins or orbitals brings, so the crystal may be unstable against one.", "The values with spin–orbit coupling rest on a further run, with no atom moved. All the others leave it out. In our tests on six compounds, our DFT code and VASP differed by 0.01 eV per atom on average in the coupling's effect on the formation energy.", "The hull is built from a list of measured and predicted phases of these elements, in the same method. Most of those were relaxed by a learned potential and then loosely by DFT, which in a few left the potential's cell as it was.", "In our tests the cohesive energies of 22 transition metals missed by 0.4 eV per atom on average, and a compound carries its elements' errors in proportion.", "The states at the Fermi level are averaged over about 0.1 eV.", "A label such as P1 counts that element's sites, in the structure's order.", "Our list of phases has no other structure of this formula, so none was compared."], "values": {"formation_energy_eV_per_atom": -1.041, "energy_above_hull_meV_per_atom": 0, "cohesive_energy_eV_per_atom": 4.74, "band_gap_eV": 0.0, "states_at_fermi_level_per_eV_per_atom": 0.33, "unenhanced_sommerfeld_coefficient_mJ_per_K2_per_mol_of_atoms": 0.78, "density_g_per_cm3": 8.5, "volume_Å3_per_atom": 18.92, "magnetic_order": "none", "formation_energy_with_spin_orbit_eV_per_atom": -1.023, "band_gap_with_spin_orbit_eV": 0.0, "states_at_fermi_level_with_spin_orbit_per_eV_per_atom": 0.35, "dimensions_of_bonding": 3, "is_polar": false, "nearest_neighbours_Å": {"Pt–P": 2.35, "Pd–P": 2.52, "Sr–P": 3.14}, "neighbours": {"Sr": "6 P (2 at 3.14 and 4 at 3.17 Å), 4 Pt at 3.24 Å and 4 Pd (2 at 3.24 and 2 at 3.26 Å) [SrP₆ trigonal prism]", "Pd": "4 P (2 at 2.52 and 2 at 2.53 Å), 4 Pd at 2.98 Å and 4 Sr (2 at 3.24 and 2 at 3.26 Å)", "Pt": "3 P (2 at 2.35 and 1 at 2.36 Å) [PtP₃ trigonal plane]", "P1": "4 Pt at 2.35 Å and 4 Sr at 3.14 Å [distorted PPt₄Sr₄ triangular dodecahedron]", "P2": "1 Pt at 2.36 Å, 4 Pd (2 at 2.52 and 2 at 2.53 Å) and 4 Sr at 3.17 Å"}, "shortest_distances_of_other_pairs_Å": {"Pt–Pt": 3.65}, "lowest_mixture_of_other_formulas": [{"formula": "SrPtP", "space_group": "P2_13", "share_of_atoms": 0.493, "formation_energy_eV_per_atom": -1.261, "structure_is_by_analogy": true}, {"formula": "SrPd6P2", "space_group": "Pa-3", "share_of_atoms": 0.304, "formation_energy_eV_per_atom": -0.739, "structure_is_by_analogy": true}, {"formula": "SrPt4P6", "space_group": "C2/c", "share_of_atoms": 0.159, "formation_energy_eV_per_atom": -0.93, "structure_is_from": "the Materials Project"}, {"formula": "Sr2Pd4P3", "space_group": "I-4m2", "share_of_atoms": 0.043, "formation_energy_eV_per_atom": -0.967, "structure_is_by_analogy": true}], "energy_above_that_mixture_meV_per_atom": -4}, "structure": {"cell": {"a": 4.208, "c": 19.232}, "sites": [["Sr", "4e", 0, 0, 0.1289], ["Pd", "4f", 0, 0.5, 0.4994], ["Pt", "4e", 0, 0, 0.3048], ["P", "2c", 0, 0.5, 0.25], ["P", "4e", 0, 0, 0.4277]], "relaxed_in": "r²SCAN", "before_relaxation": {"source": "a calculated one, made by putting other elements into a structure from the Materials Project or the Crystallography Open Database and relaxing it with the learned potential PET-OMat", "space_group": "I-4m2", "cell": {"a": 4.218, "c": 19.412}, "sites": [["Sr", "4e", 0, 0, 0.1302], ["Pd", "4f", 0, 0.5, 0.501], ["Pt", "4e", 0, 0, 0.3058], ["P", "2c", 0, 0.5, 0.25], ["P", "4e", 0, 0, 0.4283]]}}, "notes_on_the_results": {"notes": ["Through its 6 P, Sr shares faces with 2 Sr, edges with 2 Sr, 4 Pd and 5 Pt, and corners with 8 Sr (Sr–P–Sr 123 to 140°), 8 Pd and 2 Pt. Through its 4 P, Pd shares edges with 4 Sr and 6 Pd, and corners with 8 Sr and 4 Pt. Through its 3 P, Pt shares edges with 5 Sr, and corners with 2 Sr, 4 Pd and 6 Pt (Pt–P–Pt 102 to 127°).", "The formation energy is relative to fcc Sr (ferromagnetic in r²SCAN, unlike the real metal; the moments lower that metal by about 8 meV per Sr atom), fcc Pd (ferromagnetic in r²SCAN, unlike the real metal; the moments lower that metal by about 10 meV per Pd atom), fcc Pt and black P (measured enthalpies usually start from red P or else from white P, which lies higher).", "No lower state came from starting with parallel spins."]}, "run_times": {"relaxation_and_ground_state": ["Our DFT code, r²SCAN single point, 5 runs (9 atoms): from 9 s (243 k-points, light settings) to 18 s (243 k-points, spin-polarised, light settings) on 4 vCPUs (AMD EPYC), summing to 73 s.", "Our DFT code, r²SCAN relaxation (9 atoms, 243 k-points, 5 steps): 23 s on 4 vCPUs (AMD EPYC).", "Our DFT code, r²SCAN relaxation (9 atoms, 576 k-points, 3 steps): 13 s on 16 vCPUs (AMD EPYC).", "Our DFT code, r²SCAN single point with band energies (9 atoms, 256 k-points, bands at 157 k-points): 15 s on 16 vCPUs (AMD EPYC).", "Our DFT code, r²SCAN single point with density of states (9 atoms, 147 k-points, 1,176-point k-mesh for the density of states): 24 s on 4 vCPUs (AMD EPYC).", "Our DFT code, r²SCAN+SOC single point with density of states (9 atoms, 147 k-points, 1,176-point k-mesh for the density of states): 36 s on 16 vCPUs (AMD EPYC).", "Together these used 25 vCPU-minutes."]}}